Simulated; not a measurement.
{"formula": "NaHF2", "space_group": "R-3m", "property": "phonon spectrum", "method": {"name": "harmonic phonons by finite displacements in r²SCAN", "program": "The DFT code for the forces and phonopy 4.13 for the interpolation, with our own scripts for the force constants and sums", "known_error": "In our tests of r²SCAN on insulators without moments, the highest optical frequency at Γ, without any longitudinal shift, was typically 1.3% from the measured one (91 crystals) and the entropy at 298 K 1.2% (62), with nine in ten within about 6 and 4%, but one soft polar mode was 30% too low."}, "notes": ["The force constants are from frozen waves at 20 distinct wavevectors, on a superlattice that is at least 18 Å across.", "The LO–TO splitting is from Born charges and ε∞ found by perturbation theory with r²SCAN.", "The optical frequencies at Γ are without the shift of the longitudinal modes.", "The sums over the modes are given whether or not the crystal survives to each temperature, and leave out anharmonicity and thermal expansion.", "An instability between the calculated wavevectors could be missed, as could a weak one to a uniform strain.", "The Debye temperature is that of a Debye spectrum with the same mean frequency, and can lie far from the usual one, which rests on the sound waves.", "The dispersion's lines are in the reciprocal axes of the conventional cell, and run from Γ up to the wave that doubles the primitive cell. A point with * is interpolated, which is least sure for the lowest branches, and can make a real mode imaginary. At ζ = 0 the longitudinal modes have their shift for that direction.", "Wavevectors q are in the reciprocal axes of the conventional cell.", "The remaining notes are on the crystal's structure and ground state.", "The gap of a halide in r²SCAN is typically 25 to 35% too narrow, by our tests."], "structure": {"cell": {"a": 3.427, "c": 13.712}, "sites": [["Na", "3a", 0, 0, 0], ["H", "3b", 0, 0, 0.5], ["F", "6c", 0, 0, 0.4172]], "relaxed_in": "r²SCAN", "starting_structure": "a measured one, of the deuterated compound, from the Crystallography Open Database"}, "values": {"has_imaginary_modes": false, "highest_frequency_cm-1": 2125, "optical_frequencies_at_gamma_cm-1": [162, 162, 210, 243, 243, 670, 1203, 1203, 1426], "highest_longitudinal_frequency_at_gamma_cm-1": 2123, "frequencies_at_zone_boundary_cm-1": {"q = (0, 0, 3/2)": [32, 32, 163, 163, 210, 242, 242, 251, 670, 1204, 1204, 2119], "q = (0, 1/2, 1)": [82, 94, 159, 169, 215, 221, 249, 250, 659, 1215, 1268, 1465], "q = (1/2, 0, 1/2)": [102, 135, 143, 154, 211, 229, 248, 273, 663, 1214, 1268, 1363]}, "dispersion_cm-1": {"(ζ, 0, 0)": {"ζ = 0": [0, 0, 0, 162, 162, 211, 243, 322, 670, 1203, 1242, 1426], "ζ = 3/8": [89, 89, 158, 166, 188, 222, 248, 286, 664, 1212, 1264, 1356], "ζ = 3/4": [73, 105, 150, 160, 189, 233, 245, 260, 663, 1209, 1246, 1701], "ζ = 9/8": [43, 66, 149, 163, 178, 243, 244, 268, 667, 1206, 1220, 1964], "ζ = 3/2": [82, 94, 159, 169, 215, 221, 249, 250, 659, 1215, 1268, 1465]}, "(ζ, ζ, 0)": {"ζ = 0": [0, 0, 0, 162, 162, 211, 243, 322, 670, 1203, 1242, 1426], "ζ = 1/6*": [58, 87, 137, 171, 175, 213, 248, 300, 666, 1213, 1255, 1364], "ζ = 1/4": [89, 128, 162, 173, 188, 220, 251, 271, 663, 1227, 1257, 1351], "ζ = 1/3*": [100, 150, 157, 172, 201, 222, 250, 250, 661, 1245, 1246, 1384], "ζ = 1/2": [82, 94, 159, 169, 215, 221, 249, 250, 659, 1215, 1268, 1465]}, "(0, 0, ζ)": {"ζ = 0": [0, 0, 0, 162, 162, 243, 243, 322, 670, 1203, 1203, 2123], "ζ = 3/8*": [12, 12, 62, 162, 162, 243, 243, 315, 671, 1204, 1204, 2124], "ζ = 3/4*": [23, 23, 124, 163, 163, 243, 243, 298, 672, 1204, 1204, 2125], "ζ = 9/8*": [30, 30, 163, 163, 178, 242, 242, 273, 671, 1204, 1204, 2122], "ζ = 3/2": [32, 32, 163, 163, 210, 242, 242, 251, 670, 1204, 1204, 2119]}}, "density_of_states": {"bin_width_cm-1": 200, "percent_of_modes": [38, 29, 0, 8, 0, 0, 19, 4, 1, 1, 0]}, "mean_frequency_cm-1": 507, "mean_frequency_by_element_cm-1": {"Na": 201, "H": 1298, "F": 265}, "debye_temperature_of_the_mean_frequency_K": 973, "widest_gap_cm-1": 531, "branch_groups": [{"branches": 8, "range_cm-1": [0, 322], "kinetic_energy_percent": {"F": 62, "Na": 37}}, {"branches": 1, "range_cm-1": [659, 672], "kinetic_energy_percent": {"F": 100}}, {"branches": 2, "range_cm-1": [1203, 1268], "kinetic_energy_percent": {"H": 97}}, {"branches": 1, "range_cm-1": [1350, 2125], "kinetic_energy_percent": {"H": 97}}], "zero_point_energy_meV_per_atom": 94.3, "vibrational_free_energy_meV_per_atom": {"50 K": 94, "100 K": 92, "200 K": 81, "298 K": 62, "600 K": -28, "1000 K": -197}, "vibrational_entropy_J_per_K_mol_atoms": {"50 K": 1.8, "100 K": 6.5, "200 K": 15.1, "298 K": 21.5, "600 K": 34.7, "1000 K": 46.0}, "isochoric_heat_capacity_J_per_K_mol_atoms": {"50 K": 3.9, "100 K": 9.9, "200 K": 14.8, "298 K": 16.9, "600 K": 20.9, "1000 K": 23.1}, "isochoric_specific_heat_at_298_K_J_per_g_K": 1.09, "mean_on_site_force_constant_N_per_m": {"Na": 65, "H": 104, "F": 136}, "rms_displacement_along_one_axis_at_298_K_Å": {"Na": 0.144, "H": 0.169, "F": 0.152}, "rms_displacement_along_one_axis_at_0_K_Å": {"Na": 0.069, "H": 0.126, "F": 0.074}, "rms_displacement_by_axis_at_298_K_Å": {"Na": {"c": 0.146, "perpendicular to c": 0.143}, "H": {"c": 0.161, "perpendicular to c": 0.173}, "F": {"c": 0.123, "perpendicular to c": 0.165}}}, "measured": ["The measured heat capacity is 18.75 J/(K·mol of atoms), at 298 K (assessed by Wagman et al., NBS Technical Note 270-8, 1981).", "The measured standard entropy is 22.73 J/(K·mol of atoms), at 298 K (assessed by Wagman et al., NBS Technical Note 270-8, 1981).", "A measured heat capacity is at constant pressure, and so tends to lie above one at constant volume. It also includes any share of the spins and of the conduction electrons.", "A measured entropy includes any share of the spins and of the conduction electrons, and what expansion adds, which a value at a fixed volume leaves out.", "Measured: heat capacity 18.8 J/(K·mol of atoms) (298 K).", "Measured: heat capacity 75.02 J/(mol K) (298 K).", "Measured: heat capacity 18.75 J/(K·mol of atoms) (298 K).", "Measured: highest zone-centre phonon 1500 cm⁻¹ (A2u, HF2 asymmetric stretch, broad band, vibrational and neutron spectroscopy).", "Measured: standard entropy 90.9 J/(mol K), or 22.7 J/(K·mol of atoms) (298 K).", "Measured: standard entropy 90.9 J/(mol K) (298 K)."], "ground_state": {"method": "r²SCAN", "program": "dft", "energy_above_hull_meV_per_atom": 0, "magnetic_order": "none"}, "notes_on_the_results": {"notes": ["The zone's boundary is listed only where a wave doubles the cell. The softest mode there has 63% of its kinetic energy on F and 37% on Na, and moves the atoms mostly perpendicular to c."]}, "run_times": {"this_property": ["r²SCAN single point, 34 runs: from 5 s (4 atoms, 256 k-points) to 17 s (16 atoms, 64 k-points) on 4 vCPUs (AMD EPYC), summing to 6.7 min.", "r²SCAN single point, 54 runs (32 atoms, 32 k-points): 8 to 20 s each on 16 vCPUs, summing to 10 min.", "r²SCAN DFPT permittivity and Born charges with their ground state (4 atoms, 196 k-points, further k-points of its own for the field's response): 6 s on 4 vCPUs (AMD EPYC).", "phonopy, phonon spectrum and thermal properties from given force constants (4 atoms): 5 s on 4 vCPUs (AMD EPYC).", "phonopy, phonon density of states from given force constants (4 atoms): 3 s on 4 vCPUs (AMD EPYC).", "phonopy, phonon dispersion from given force constants (4 atoms): 2 s on 4 vCPUs (AMD EPYC).", "Together these used 3.2 vCPU-hours."]}}